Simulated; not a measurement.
{"formula": "WGe2", "space_group": "I4/mmm", "property": "surface energy and work function", "of": {"face": "(1 0 1)", "termination": "Ge, with W at 1.04 Å beneath it as cut"}, "method": {"name": "r²SCAN on a slab", "program": "dft", "known_error": "In our r²SCAN tests, work functions were 0.2 eV too low on average and up to 0.7 (37 faces of 16 crystals), and five elements' mean surface energies within 21% of measurement; compounds' are untested."}, "notes": ["The surface stress is rough: in our test on one face of a metal, it went from 0.8 to 1.9 N/m with the mesh and the thickness.", "The slab is bare and stoichiometric. A learned potential (PET-OMat) chose its cut and starting positions, from which r²SCAN relaxed it. A reconstruction may have been missed, and no other thickness was tried.", "The values leave out spin–orbit coupling.", "The remaining notes are on the crystal's structure and ground state.", "The measured crystal that matches it was made under high pressure, and may be only metastable at normal pressure.", "A real form can lie above another if it is made at high pressure or temperature. DFT can also misrank two forms, as r²SCAN puts rutile above anatase, and hcp Co above bcc."], "caution": "The crystal's structure or ground state is in some doubt; see the notes after the results.", "values": {"surface_energy_J_per_m2": 1.52, "work_function_eV": 4.93, "tensile_surface_stress_averaged_over_directions_N_per_m": 2.7, "outer_atoms_move_out_from_slab_middle_A": {"Ge": -0.03}}, "structure": {"cell": {"a": 3.323, "c": 8.179}, "sites": [["W", "2a", 0, 0, 0], ["Ge", "4e", 0, 0, 0.3377]], "relaxed_in": "r²SCAN", "starting_structure": "a calculated one from the Materials Project", "slab": {"atoms": 15, "thickness_A": 15.4, "surface_cell": {"a": 3.32, "b": 4.72, "gamma": 110.6}}}, "ground_state": {"method": "r²SCAN", "program": "dft", "energy_above_hull_meV_per_atom": 127, "magnetic_order": "none"}, "notes_on_the_results": {"notes": ["The cut breaks 27.3 W–Ge (2.70 Å), 20.4 Ge–Ge (2.65 to 2.75 Å) and 6.8 W–W (3.32 Å) bonds per nm², for the two new faces together.", "The remaining notes are on the crystal's structure and ground state.", "Another structure of this formula, one from the Materials Project in space group Pnma, lies 58 meV per atom below the crystal."]}, "run_times": {"this_property": ["The learned potential PET-OMat, first guess at the structure, which DFT may not use (3 atoms): 9 s on 4 vCPUs (AMD EPYC).", "The learned potential PET-OMat, screening and relaxations of candidate slabs, 3 runs (at most 112 atoms): from 37 s (1 face) to 1.7 min (12 faces) on 16 vCPUs (AMD EPYC), summing to 3.0 min.", "r²SCAN relaxation in a fixed cell, 3 runs (cell with vacuum): from 6 s (12 atoms, 121 k-points, 4 steps) to 20 s (21 atoms, 64 k-points, 5 steps) on 16 vCPUs (AMD EPYC), summing to 43 s.", "r²SCAN single point, 4 runs: from 24 s (3 atoms, 4,032 k-points) to 33 s (3 atoms, 6,358 k-points) on 4 vCPUs (AMD EPYC), summing to 1.9 min.", "r²SCAN single point, 2 runs (cell with vacuum): 20 s (15 atoms, 289 k-points) and 20 s (21 atoms, 144 k-points) on 16 vCPUs (AMD EPYC).", "Together these used 77 vCPU-minutes.", "These runs were for 3 cuts of its faces together."]}}